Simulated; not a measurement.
{"formula": "ZnTeO4", "space_group": "Pnc2", "property": "effective masses", "method": {"name": "r²SCAN without spin–orbit coupling or phonons, as the bare bands' conductivity masses, averaged over each edge's carriers at 300 K", "program": "The DFT code and BoltzTraP2 26.3.1"}, "notes": ["A carrier's mass is the harmonic mean over directions.", "The distance to the next band is the least at one k-point, among the states within 0.1 eV of the edge.", "The remaining notes are on the crystal's structure and ground state.", "The gap of an oxide of Zn, Cd, In or tetravalent Sn in r²SCAN is often half the real one."], "caution": "Some of these results are doubtful; see the notes after them.", "values": {"electron_mass_mₑ": 0.29, "electron_density_of_states_mass_mₑ": 0.28, "effective_density_of_conduction_states_at_300_K_per_cm3": 3.8e+18, "conduction_bottom_at": "Γ", "distance_to_the_next_conduction_band_eV": 3.7, "hole_mass_mₑ": 1.6, "hole_masses_by_direction_mₑ": {"along c": 0.65, "along b": 3.8, "along a": 31}, "hole_density_of_states_mass_mₑ": 3.5, "effective_density_of_valence_states_at_300_K_per_cm3": 1.7e+20, "valence_top_at": "Γ", "distance_to_the_next_valence_band_eV": 0.46}, "structure": {"cell": {"a": 5.148, "b": 4.609, "c": 5.583}, "sites": [["Zn", "2a", 0, 0, 0], ["Te", "2b", 0.5, 0, 0.324], ["O", "4c", 0.1933, 0.2094, 0.2903], ["O", "4c", 0.3411, 0.7439, 0.5619]], "relaxed_in": "r²SCAN", "starting_structure": "a calculated one from the Alexandria database"}, "ground_state": {"method": "r²SCAN", "program": "dft", "energy_above_hull_meV_per_atom": 23, "magnetic_order": "none"}, "notes_on_the_results": {"notes": ["The gap of these bands, 1.10 eV, is well under HSE06's with spin–orbit coupling, 2.27, so a light band's mass is probably too light.", "The remaining notes are on the crystal's structure and ground state.", "The crystal lies 23 meV per atom above another structure of this formula, one built by analogy with a form of CuTeO₄, in space group Pbcn."], "on_the_method": {"known_error": "These bands' gap is far from HSE06's, which our tests don't cover, and a light band's mass can then be off by a factor of two or more."}}, "run_times": {"this_property": ["r²SCAN single point with band energies, 2 runs (12 atoms, 72 k-points): 17 s (bands at 67 k-points) and 19 s (bands at 84 k-points) on 4 vCPUs (AMD EPYC).", "r²SCAN single point with band energies, 4 runs (12 atoms, 72 k-points): from 9 s (bands at 248 k-points) to 13 s (bands at 320 k-points) on 16 vCPUs (AMD EPYC), summing to 42 s.", "BoltzTraP2, band interpolation and Boltzmann transport (12 atoms, 3 bands, 597 irreducible k-points): 25 s on 4 vCPUs (AMD EPYC).", "Together these used 15 vCPU-minutes."]}}